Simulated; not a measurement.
{"formula": "ZnAl4As4Se", "space_group": "R3m", "property": "spontaneous polarisation and its reversal", "method": {"name": "r²SCAN, with a search for a non-polar structure from which the Berry phase could be followed, at 0 K", "program": "The DFT code, with our own scripts for that search", "known_error": "The error of these figures isn't known, since our tests against measurement counted no such run."}, "notes": ["References were sought only in the crystal's primitive cell. An antipolar order that needs a larger cell wasn't tried, and could lie far lower, even below the crystal.", "The search can miss a real ferroelectric, as in our tests it did NaNO₂, which reverses by turning its groups.", "The remaining notes are on the crystal's structure and ground state.", "The gap in r²SCAN is typically 20 to 30% too narrow, by our tests."], "caution": "Some of these results are doubtful; see the notes after them.", "values": {"spontaneous_polarisation_μC_per_cm2": null, "switching_barrier_upper_bound_meV_per_atom": null, "polar_well_depth_upper_bound_meV_per_atom": null, "ideal_switching_field_upper_bound_MV_per_cm": null}, "structure": {"cell": {"a": 4.014, "c": 49.143}, "sites": [["Zn", "3a", 0, 0, 0], ["Al", "3a", 0, 0, 0.1986], ["Al", "3a", 0, 0, 0.3984], ["Al", "3a", 0, 0, 0.5984], ["Al", "3a", 0, 0, 0.7985], ["As", "3a", 0, 0, 0.0488], ["As", "3a", 0, 0, 0.2489], ["As", "3a", 0, 0, 0.4488], ["As", "3a", 0, 0, 0.8488], ["Se", "3a", 0, 0, 0.6476]], "relaxed_in": "r²SCAN", "starting_structure": "a calculated one, made by putting other elements into a structure from the Materials Project or the Crystallography Open Database and relaxing it with the learned potential PET-OMat"}, "ground_state": {"method": "r²SCAN", "program": "dft", "energy_above_hull_meV_per_atom": 4, "magnetic_order": "none"}, "notes_on_the_results": {"notes": ["This run failed a check, so its figures are only in these notes, as calculated, and aren't given as values. The non-polar structure that was found is so distant that, without a firm path to it, it says little of the polar well.", "No polarisation or barrier is given. The reference is a non-polar structure halfway to the reversed crystal, but on the way to it the gap closes, or falls under 0.15 eV, in r²SCAN (whose gaps are usually too narrow). Each atom is taken straight to a nearby place of its kind in the reversed copy, so routes on which a group turns far, and most on which layers slide, aren't tried.", "Relaxed with its symmetry held, the reference has space group C2/m, and came out 349 meV per atom above the crystal.", "With its own axes and origin, it has a = 6.8 Å, b = 4.28 Å, c = 17.08 Å and beta = 100.12°, with Zn at 2a (0, 0, 0), Al at 4i (0.098, 0, 0.3544), Al at 4i (0.2871, 0, 0.7577), As at 4i (0.0379, 0, 0.1993), As at 4i (0.2266, 0, 0.6024) and Se at 2b (0, 0.5, 0).", "The reference lies so high that it says little of how firmly the crystal is polar, and no depth is given for the polar well.", "The search found only far references, which take a large shear, or a shift of over 1.2 Å for some atom or 0.56 Å as a root mean square. A real crystal may well not switch by so long a route."]}, "run_times": {"this_property": ["r²SCAN relaxation (10 atoms, 48 k-points, 16 steps): 35 s on 4 vCPUs (AMD EPYC).", "r²SCAN relaxation, 2 runs (10 atoms): 13 s (100 k-points, 6 steps) and 16 s (162 k-points, 2 steps) on 16 vCPUs (AMD EPYC).", "r²SCAN single point with band energies, 2 runs (10 atoms, 128 k-points): 9 s (bands at 55 k-points) and 12 s (bands at 176 k-points) on 16 vCPUs (AMD EPYC).", "r²SCAN single point with band energies (10 atoms, 128 k-points, bands at 26 k-points): 15 s on 4 vCPUs (AMD EPYC).", "r²SCAN single point with Berry-phase polarisation, 3 runs (10 atoms, 7×7×7 k-mesh): 34 to 51 s each on 16 vCPUs (AMD EPYC), summing to 2.2 min.", "r²SCAN single point with Berry-phase polarisation, stopped by an error, 2 runs (10 atoms, 7×7×7 k-mesh): 28 to 31 s each on 16 vCPUs (AMD EPYC).", "Together these used 67 vCPU-minutes."]}}